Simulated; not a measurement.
{"material": "amorphous Si₉₂H₈ at 2.207 g/cm³", "nominal_atomic_percent": {"H": 8.0, "Si": 92.0}, "how_its_cells_were_made": "Learned potentials (NEPs) cooled 6 melts of about 105 atoms (starting temperature 2200 to 2500 K) at 5.3 to 340 K/ps, at the stated density. Of several coolings of each, the amorphous one of lowest energy was annealed by the learned potential PET-MAD. The amorphous ones were 5 from NEP89 and 1 from the NEP fitted to PBEsol. VASP, in r²SCAN+rVV10 without spin, then relaxed each glass's atoms at 0 K. Springs hindered gas molecules from forming while it was hot. The density is an input. So fast a quench leaves far more dangling bonds than a real film has, and the composition may really crystallise or unmix.", "cell": "Number 3 of 6. One cell's values scatter about the glass's.", "atoms_in_the_cell": {"H": 8, "Si": 95}, "structure": {"method": "A learned potential's quench, last relaxed in r²SCAN+rVV10 by our DFT code.", "cubic_cell_side_angstrom": 12.628, "positions_angstrom": {"H": [[4.29, 4.2, 0.75], [7.13, 2.34, 9.6], [5.9, 3.83, 2.77], [6.8, 3.88, 11.92], [9.56, 2.84, 9.52], [8.7, 4.27, 12.44], [6.97, 3.93, 7.78], [11.21, 0.96, 8.83]], "Si": [[2.81, 0.71, 11.0], [3.8, 6.99, 9.86], [11.99, 12.58, 0.84], [5.87, 11.51, 6.01], [10.52, 7.71, 8.5], [3.92, 5.85, 5.86], [1.7, 7.49, 9.02], [12.33, 4.86, 3.24], [8.19, 1.87, 2.06], [1.94, 3.94, 3.41], [6.18, 2.45, 3.29], [2.47, 7.35, 2.65], [10.77, 1.34, 11.98], [6.25, 8.52, 3.52], [0.66, 7.37, 5.7], [1.89, 2.54, 12.33], [12.32, 4.4, 9.89], [9.34, 7.68, 11.82], [10.78, 6.66, 0.76], [4.29, 1.02, 9.1], [10.6, 9.71, 11.76], [9.64, 11.18, 10.19], [1.26, 11.24, 0.52], [8.56, 4.84, 4.92], [0.39, 9.55, 11.68], [11.4, 0.13, 10.07], [3.73, 3.28, 8.67], [9.3, 11.3, 4.9], [1.29, 0.02, 7.58], [7.39, 8.15, 5.49], [4.36, 4.81, 10.33], [3.91, 7.8, 12.03], [7.6, 12.09, 11.05], [1.89, 6.03, 7.13], [1.98, 2.09, 2.01], [5.12, 10.57, 3.7], [3.66, 12.27, 7.15], [7.46, 5.15, 7.04], [2.04, 9.3, 5.83], [0.47, 11.11, 6.02], [2.03, 9.88, 9.84], [11.14, 7.96, 6.29], [8.96, 3.91, 1.23], [6.28, 2.73, 5.62], [8.95, 9.6, 8.54], [8.03, 9.07, 2.22], [9.47, 7.3, 2.63], [8.78, 11.21, 2.46], [1.08, 12.34, 4.16], [3.43, 9.87, 7.68], [11.21, 10.02, 5.18], [8.0, 6.51, 10.26], [0.28, 7.16, 3.41], [2.24, 6.59, 0.41], [10.65, 3.81, 4.66], [11.96, 9.35, 3.03], [0.14, 7.33, 12.3], [5.08, 8.2, 8.32], [5.16, 12.03, 1.74], [1.08, 12.12, 9.82], [9.42, 7.06, 4.98], [11.0, 2.56, 6.65], [10.76, 10.62, 1.35], [2.36, 2.66, 5.35], [4.26, 3.63, 6.43], [9.46, 0.88, 5.73], [5.82, 6.86, 0.32], [12.28, 3.17, 11.94], [7.92, 5.47, 2.72], [6.36, 10.07, 11.13], [6.69, 0.96, 9.24], [1.44, 3.94, 8.34], [7.43, 12.54, 0.94], [7.05, 8.59, 9.48], [4.15, 1.2, 2.86], [3.48, 11.79, 0.04], [7.18, 0.87, 6.72], [7.87, 10.21, 6.44], [6.4, 5.2, 11.37], [0.69, 2.21, 6.94], [10.08, 1.81, 3.59], [12.38, 1.09, 2.83], [5.87, 6.82, 6.65], [11.29, 4.4, 1.14], [10.41, 3.73, 8.67], [5.73, 6.38, 2.6], [3.66, 5.62, 3.56], [3.17, 0.54, 4.87], [1.3, 10.57, 2.71], [3.2, 4.48, 12.38], [3.97, 9.98, 11.34], [7.36, 8.63, 0.08], [9.23, 5.74, 8.45], [12.31, 6.79, 10.0], [3.03, 9.45, 3.67]]}}, "density": {"method": "It's an input.", "g_per_cm3": 2.21}, "pressure": {"method": "The static pressure at that density, in r²SCAN+rVV10 by our DFT code.", "known_error": "It was within 1.5 GPa of VASP's in 19 films. It depends on the quench, and isn't a prediction of a deposited film's stress.", "gpa": -1.0}, "thermal_conductivity": {"method": "Calculated by the harmonic theory of Allen and Feldman, in r²SCAN+rVV10 without spin, by our plane-wave PAW DFT code. That relaxed the cell's atoms again at its volume, to 0.003 eV/Å, and found its force constants by perturbation theory, at 500 eV and the k-point (¼, ¼, ¼). They were interpolated to 4×4×4 wavevectors. The long-ranged forces of the Born charges are left out in this cell, where the filled and empty levels at that k-point, which may be a defect's, lie within 0.5 eV, and the levels there are smeared by 0.05 eV. A mode's diffusivity sums its couplings to the others by the heat flux, and we gave that sum's delta function a Gaussian's standard deviation of 1.1 meV, which is four spacings of the lower half of the modes. The modes have Bose–Einstein statistics, and the structure is frozen at every temperature. Anharmonicity, the long free paths of sound waves, any electrons' heat and a film's interfaces are left out.", "known_error": "It failed its check, and can read far too low. For 17 films of silicon nitride, silicon and carbon at room temperature, it gave a median 0.7 of the measured value, and 0.4 to 1.0 for eight in ten. It told them apart no better than one constant does. Hydrogenated silicon came out at a third of the measured value, and a bulk diamond-like carbon at under a tenth. Three carbon films read 0.8 to 1.5 at room temperature, and 0.4 to 0.9 at 100 K.", "cautions": ["Some of these results are doubtful; see the notes after them."], "at_300_k_w_per_m_k": 0.672, "along_x_y_and_z_at_300_k_w_per_m_k": [0.754, 0.59, 0.672], "by_temperature_w_per_m_k": {"100 K": 0.416, "150 K": 0.54, "200 K": 0.608, "250 K": 0.648, "300 K": 0.672, "400 K": 0.699, "500 K": 0.712, "600 K": 0.72}, "notes_on_the_results": {"cautions": ["In this cell, halving or doubling the Gaussian changes the value at 100 K by 14%."]}}, "run_times": ["r²SCAN+rVV10 relaxation, perturbation theory and Allen–Feldman sums in our DFT code (103 atoms): 1,404 s on 16 vCPUs (AMD EPYC)."]}